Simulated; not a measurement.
{"fragment": "MoOCl3", "formula": "MoOCl3", "covered_by": "Zn*, 16 in the cell, or 14.3 a nm²", "face": "Mo(110)", "about": "Part of a network of reactions for the thermal atomic layer deposition of Mo on itself. The slab was cut from the crystal at rev-vdW-DF2's lattice (a = 3.149 Å), and is 6.7 Å thick, with its lowest 50% of atoms held. In rev-vdW-DF2's tests of this slab with Cl, CO and an adatom, a finer k-mesh than the energies' moved an energy of adsorption by up to 0.03 eV (1.5%), a wider cell (where the site was the same) by 0.02 eV (0.8%), and more held layers by 0.02 eV (0.9%), where the percentages are of those energies' mean size. ", "method": "Plane-wave PAW DFT in our DFT code. rev-vdW-DF2 made the structures and vibrations, from starts that learned potentials proposed, and r²SCAN+rVV10, optB88-vdW and RPBE are single points on those structures. optB88-vdW is close kin to rev-vdW-DF2, so their agreement shows little. RPBE has no dispersion, so it binds large fragments too weakly, to the slab and to each other. A star marks what is adsorbed. Energies are electronic, with no zero-point energy unless they say so. PET-MAD ran with D3 dispersion. The slab is Mo64, with its lowest 32 atoms held, in a cell of 1.12 nm² by 25 Å, with a dipole correction. Its k-mesh is 2×2 shifted for structures and 3×3 for energies, which are extrapolated from a Gaussian smearing of 0.2 eV. Each energy had a search for lower electronic states. rev-vdW-DF2's also tested for a magnet, and the other methods have spin only where it found one. In a bond or a structure the slab's atoms are marked (s) and the layer's (l), and z is from the slab's highest atom under the layer alone. Atoms count as bonded within 1.22 times the sum of their covalent radii plus 0.1 Å, and hollows of different stacking aren't told apart. Wavenumbers are with the slab held still, so by the reduced mass the stretch of a bond to one of its atoms is too low, by up to about half where that atom is much the lighter. The layer is held still too, so the stretch of a heavy atom's bond to one of its light atoms can be several times too low. The layer serves as the surface. Its atoms stay near their places in the lowest arrangement found in which all touch the slab, and none of the slab's moves by over about 1.8 Å. Each energy is taken against that layer alone. Whatever the equation names is added to the whole layer. Whether such a layer would form, or last at a process's temperature, isn't tested here.", "the_layer_alone_in_rev-vdW-DF2": {"copies_by_their_bonds": {"Zn to 4 Mo": 16}, "contacts_of_bonding_length_between_copies": {"Zn–Zn": 32}}, "known_errors": ["Against 9 binding energies of H, O and small molecules on Ru, Rh and Ir, derived from measurements, the mean absolute error was 0.33 eV (29% of the mean size) in rev-vdW-DF2, 0.49 (43%) in r²SCAN+rVV10, 0.33 (29%) in optB88-vdW and 0.29 (25%) in RPBE. In rev-vdW-DF2, all of them were too strong. RPBE's error is mostly that of NH₃ and two alkanes, which it binds too weakly or not at all. In rev-vdW-DF2, 7 differences between them of over 0.2 eV (0.61 on average) were 25% off, and 100% had the right sign. So rev-vdW-DF2 missed our pass mark (0.2 eV and 25%, with differences under 50% off and 85% right in sign). Trends between faces are barely tested. No measured case had a halogen, a precursor or a large ligand, or was on Mo or a compound.", "In all 26 whole reactions that were checked against tabulated enthalpies (of metal halides, carbonyls and RuO₄), all four methods put the way from the gaseous precursor to the film too far uphill, by a mean 1.6 to 1.9 eV a molecule (47% to 57% of the mean size). Their spread doesn't show this error, and how it's shared among the steps is unknown.", "That check is of clean faces. Among spectators only two values were checked, water's binding among O on Ru and CO's barrier to burning among O on Rh (with 0.44 of a layer, against the measured 0.5), and the mean absolute error was 0.18 eV (20% of the mean size) in rev-vdW-DF2, 0.33 (37%) in r²SCAN+rVV10, 0.18 (21%) in optB88-vdW and 0.27 (30%) in RPBE. These are too few for a pass.", "A lower arrangement may exist. A fragment that is no step's reactant has seldom had such a start.", "Of 161 random states and tops on covered faces, a search twice as long from another seed found one lower by over 0.1 eV for 29 (18%), by 1.12 eV at most, and only a higher one for 25. It found one for 1 of the 2 that had none.", "In 14 random cases with no spin in the narrower cells, VASP's r²SCAN+rVV10 gave the saddles' heights over their two ends within 0.008 eV of this program's on average (1.0% of their mean size), and 0.04 eV at worst."], "search": "The learned potential PET-MAD relaxed 112 starts, and then 96 changes to the lowest. The starts brought the free molecule down onto the layer, and as that could bond its centre to the surface, 72 more were docked. Another learned potential relaxed the lowest again, with more starts. DFT relaxed 6 of the proposed structures.", "reaction": "MoOCl3(g) → MoOCl3*", "its_energy_eV": {"covered": {"rev-vdW-DF2": -1.8, "r²SCAN+rVV10": -2.33, "optB88-vdW": -1.9, "RPBE": -0.43, "range": "1.90 eV, 118% of their mean size (0.53 eV without RPBE)", "signs": "agree"}, "clean": {"rev-vdW-DF2": -5.36, "r²SCAN+rVV10": -5.81, "optB88-vdW": -5.28, "RPBE": -3.18}}, "rise_from_the_clean_face_eV": {"rev-vdW-DF2": 3.57, "r²SCAN+rVV10": 3.48, "optB88-vdW": 3.38, "RPBE": 2.75, "range": "0.82 eV, 25% of their mean size (0.19 eV without RPBE)", "signs": "agree"}, "in_rev-vdW-DF2": {"bonded": "Mo to 1 Zn; Cl to 1 Zn (×3)", "bonded_on_the_clean_face": "Mo to 4 Mo; Cl to 3 Mo; Cl to 2 Mo (×2); O to 3 Mo", "bonds_to_the_slab_Å": {"Mo1–Zn(l)": [2.63], "Cl2–Zn(l)": [2.44], "Cl3–Zn(l)": [2.42], "Cl4–Zn(l)": [2.42]}, "own_bonds_Å": {"Mo1–Cl2": 2.48, "Mo1–Cl3": 2.44, "Mo1–Cl4": 2.44, "Mo1–O5": 1.67}, "bader_charge_e": -0.87, "bader_charges_e": {"Mo1": 1.57, "Cl2": -0.58, "Cl3": -0.57, "Cl4": -0.57, "O5": -0.72}, "work_function_eV": {"the_layer_alone": 4.59, "with_it": 5.09}, "moment_of_the_cell_μB": 0.94, "wavenumbers_cm-1": "35 46 48 91 119 135 150 161 162 191 214 243 278 286 986", "structure_Å": "Mo1 0.00 0.00 4.68; Cl2 -1.43 -2.03 4.64; Cl3 1.80 -1.64 4.60; Cl4 -2.15 1.15 4.60; O5 0.75 1.06 5.74; Zn(l) 0.62 0.88 2.28; Zn(l) -1.32 -1.87 2.21; Zn(l) 1.49 -1.78 2.20; Zn(l) -2.17 0.82 2.20"}, "doubts": ["Some of these results are doubtful; see the notes after them."], "notes_on_the_results": {"doubts": ["In rev-vdW-DF2 1 of 5 starts of MoOCl3* on the clean face didn't stay as they were. The lowest of those became MoOCl2* + Cl*, 0.23 eV below the given state, which may be short-lived.", "On PET-MAD 60 of 64 starts of MoOCl3* on the clean face broke up, so it may split as it lands. Its state is only the lowest that stayed whole."]}, "run_times": ["a search for a fragment's layers with the learned potential PET-MAD (89 atoms): 1,170 s on 16 vCPUs (AMD EPYC).", "anneals by molecular dynamics, and relaxations with a learned potential, and not DFT (80 atoms): 114 s on one shared H100.", "relaxations with a learned potential, and not DFT, 2 runs (80 to 85 atoms): 1 to 11 s each on one shared H100.", "rev-vdW-DF2 relaxation of a slab in our DFT code, 7 runs (80 to 85 atoms): 41 to 816 s each on 16 vCPUs (AMD EPYC, Intel Xeon).", "rev-vdW-DF2 single point on a slab in our DFT code, with a search for lower electronic states, 5 runs (80 to 85 atoms): 25 to 2,124 s each on 16 vCPUs (AMD EPYC, Intel Xeon).", "a search for a fragment's poses with the learned potential PET-MAD (85 atoms): 775 s on 16 vCPUs (Intel Xeon).", "r²SCAN+rVV10 single point on a slab in our DFT code, with a search for lower electronic states, 2 runs (80 to 85 atoms): 216 to 680 s each on 16 vCPUs (AMD EPYC).", "optB88-vdW single point on a slab in our DFT code, with a search for lower electronic states, 2 runs (80 to 85 atoms): 76 to 358 s each on 16 vCPUs (AMD EPYC).", "RPBE single point on a slab in our DFT code, with a search for lower electronic states, 2 runs (80 to 85 atoms): 56 to 396 s each on 16 vCPUs (AMD EPYC).", "rev-vdW-DF2 force constants of an adsorbate by finite differences in our DFT code (85 atoms): 913 s on 16 vCPUs (AMD EPYC)."]}